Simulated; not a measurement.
{"formula": "Y6WO12", "space_group": "R-3", "property": "point defect", "of": {"defect": "interstitial O"}, "method": {"name": "r²SCAN supercell at one k-point, searched from several starting structures in PBEsol, relaxed in VASP, given its energies by single points in our DFT code, corrected for its size, and set against HSE06's band edges", "program": "VASP 6.6.1 for the supercells' structures, with our DFT code for their energies, our DFT code for the band edges and the permittivity, and pydefect 0.10.1 for the correction", "known_error": "This sort of defect wasn't checked systematically, but donors' levels deeper than 0.1 eV were 0.4 eV from measured ones on average, and anion vacancies' 0.6 eV; formation energies were 0.5 eV off for Schottky and Frenkel pairs, nearly all in halides, and a like calculation of neutral oxygen vacancies was 0.8 eV off. All those tests but the oxygen vacancies' had VASP's energies for the supercells, and not our DFT code's. The cells weren't relaxed again in our DFT code, which would usually change the energies only slightly. A capture's relaxation and emission peak are more sensitive to that."}, "notes": ["Charges from +2 to −2 were calculated, in a supercell of 76 atoms whose images lie 9.8 Å apart. There, at one mean-value k-point, away from Γ, VASP relaxed 17 defect structures with PBEsol, and then, with r²SCAN, the best at each charge that the defect held. A relaxation stops, often at its first step in the second functional, once it is predicted to gain under 4 meV more in the first or 8 meV in the second, and that gain is counted. One that runs out of steps may have up to 50 meV left. The size correction (after Kumagai and Oba) uses a static permittivity of 17 to 25 by axis.", "The remaining notes are on the crystal's structure and ground state.", "In a wide-gap oxide of Ti, V, Nb, Ta, Mo or W, the gap in r²SCAN is typically 0 to 15% below the measured edge of absorption, by our tests."], "values": {"host_band_gap_eV": 4.53, "stable_charges": [2, 1, 0, -2], "transition_levels": [{"charges": "+2/+1", "above_valence_band_eV": 0.62, "below_conduction_band_eV": 3.91}, {"charges": "+1/0", "above_valence_band_eV": 1.18, "below_conduction_band_eV": 3.35}, {"charges": "0/-2", "above_valence_band_eV": 1.85, "below_conduction_band_eV": 2.68}], "formation_energy_with_fermi_level_at_valence_band_top_eV": {"+2": 0.64, "+1": 1.26, "0": 2.44, "-1": 4.77, "-2": 6.14}, "formation_energy_with_fermi_level_in_mid_gap_eV": 1.61, "growth_for_these_energies": {"favours_the_defect": "most", "chemical_potentials_from_elements_at_0_K_eV": {"O": -1.1}, "in_equilibrium_with": ["O₂ gas at 1000 K and 1 bar"]}, "opposite_growth": {"chemical_potentials_from_elements_at_0_K_eV": {"O": -3.62}, "in_equilibrium_with": ["elemental W", "solid Y₂O₃ from the Materials Project"], "adds_to_formation_energy_eV": 2.52}, "unpaired_electrons": {"+2": 0, "+1": 1, "0": 0, "-2": 0}, "capture_of_a_carrier": {"charge_before": -1, "captures": "hole", "zero_phonon_line_eV": 2.33, "relaxation_energy_eV": null, "mean_phonon_energy_meV": null, "huang_rhys_factor": null, "classical_barrier_to_nonradiative_capture_eV": null, "emission_peak_if_radiative_eV": null, "emission_width_at_300_K_eV": null}}, "structure": {"cell": {"a": 9.762, "c": 9.324}, "sites": [["Y", "18f", 0.0419, 0.2545, 0.6439], ["W", "3a", 0, 0, 0], ["O", "18f", 0.0318, 0.2234, 0.4002], ["O", "18f", 0.0374, 0.1824, 0.8878]], "relaxed_in": "r²SCAN", "starting_structure": "a measured one from the Crystallography Open Database"}, "ground_state": {"method": "r²SCAN", "program": "our DFT code", "energy_above_hull_meV_per_atom": 0, "magnetic_order": "none"}, "notes_on_the_results": {"notes": ["Aligned by the mean electrostatic potential, HSE06's valence-band top lies 0.75 eV below r²SCAN's, and its conduction-band bottom 0.39 eV above r²SCAN's, whose gap is 3.39 eV with the supercell's settings. These values leave out spin–orbit coupling, which narrows the ground state's gap by 0.09 eV. Unless it is said below, a deep level stays put while those edges move, so its depth changes by that edge's shift.", "The formation energies and levels are from single points in our DFT code with r²SCAN, at the same k-point, on the structures that VASP relaxed: the perfect cell's and the defect's at charges of +2, +1, 0, −1 and −2. The elements' energies are our DFT code's too, as the chemical potentials are. The structures, the spins, the orbitals that decide which states count and the relaxation that follows a capture are VASP's. So are r²SCAN's own gap and band edges above, and the energy by which the perfect crystal traps a carrier, which therefore compares only roughly with the energies here.", "The level (0/−2) takes more than one electron at once (negative U), and there the charge −1 lies 0.48 eV higher.", "At a charge of −2, it has 1 W at 2.02 Å, 3 Y at 2.29 Å and 3 O at 2.38 Å. At a charge of 0, it has 1 O at 1.49 Å. At a charge of +1, with one unpaired electron and 71% of the atoms' spin on two O, it has 1 O at 1.38 Å. At a charge of +2, it has 2 O at 1.49 Å.", "From its element at 0 K, whatever else that would form, it costs 1.10 eV less.", "At a charge of −1 the defect can capture a hole from the valence-band top, which frees 2.33 eV. The energy that the atoms then give to phonons is uncertain, since before they move the captured carrier may lie partly in a band, so it isn't given, and nor is what follows from it. Any error in HSE06's gap passes into these energies. This capture is at the level (0/−1), 2.33 eV above the valence-band top and 2.20 eV below the conduction-band bottom. That isn't among the levels above, since the state at a charge of −1 misses being stable by 0.48 eV where it comes nearest. In that state, with one unpaired electron and 82% of the atoms' spin on two O, it has 1 W at 2.05 Å, 3 O at 2.10 to 2.37 Å and 3 Y at 2.41 to 2.48 Å. The hole is taken from its band's edge, though by this method it first traps itself in this crystal, by 0.74 eV, which would lower the zero-phonon line by as much.", "O₂ is taken as no richer than at 1000 K and 1 bar, and all else is at 0 K. With the Fermi level less than 1.46 eV below the conduction-band bottom its energy is below zero, so it would form until it had pushed the Fermi level back.", "The level (+2/+1) lies inside r²SCAN's own valence band, and would leave the gap if it moved with that edge to HSE06's. By this method, the last hole at a charge of +2 is bound hardly more deeply, if at all, than one that traps itself in the perfect crystal, which gains 0.74 eV with its self-interaction avoided. So it may belong or pass to the host, and that charge may not be stable. Each charge's spin was chosen in PBEsol, at a k-point that splits degenerate levels, so a higher one may be the true one. Only its likeliest places were calculated, so a lower one may have been missed. Only the nearest neighbours are listed, so longer bonds may be left out. In such a compound of W, HSE06's gap may be too wide as well as too narrow, and the levels' depths err with it. The edges' error also passes into the formation energies of charged states, and of those with a shallow or localised carrier."]}, "run_times": {"this_property": ["Our DFT code, r²SCAN single point, 7 runs: from 8 s (19 atoms, 54 k-points) to 3.2 min (77 atoms, 1 k-point, spin-polarised, charged cell) on 4 vCPUs (Intel Xeon), summing to 10 min.", "Our DFT code, HSE06 single point with band energies (19 atoms, 3×3×3 k-mesh, bands at 4 k-points): 59 s on 16 vCPUs (AMD EPYC).", "Our DFT code, r²SCAN single point with band energies (19 atoms, 100 k-points, bands at 4 k-points): 12 s on 4 vCPUs (AMD EPYC).", "Our DFT code, r²SCAN DFPT Γ-point phonons, permittivity and Born charges with their ground state (19 atoms, 54 k-points, further k-points of its own for the field's response): 30 s on 16 vCPUs (AMD EPYC).", "pydefect, finite-size charge corrections, 16 runs: 2 to 3 s each on 4 vCPUs (AMD EPYC), summing to 37 s.", "Its runs, timed or not, include those on the perfect crystal, and any on an element, but not those behind its hull of competing phases."]}}